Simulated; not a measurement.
{"material": "amorphous Al₀.₉Pr₀.₁O₁.₅ on 4H-SiC", "family": "amorphous insulators on GaN and silicon carbide", "design": {"channel": "4H-SiC", "host": "Al", "guest": "Pr", "share": 0.1, "nitrogen": 0}, "what": "one cell of amorphous Al₀.₉Pr₀.₁O₁.₅", "formula": "Al43Pr5O72", "method": "Quenched from the melt with the learned potential PET-MAD, which also gave the vibrations, and relaxed with its cell in r²SCAN (our DFT code). The gap with vibrations is from one snapshot, so its difference from the gap at rest is noisy. A gap is at Γ. It passes over one filled level for every 20 anions, and up to as many empty ones that are spread over fewer than ten atoms. Our DFT code is version 0.2.0, and VASP is version 6.6.1, in our patched build r10. PET-MAD gives forces in two ways, as the gradient of its energy and by a quicker direct prediction, which needn't agree with it. This cell was quenched with the gradient, and the glasses in the method's own check against measurements with the direct forces. The optical permittivity is from r²SCAN in VASP.", "check_against_measurements": {"summary": "Barriers for holes were compared with 18 photoemission values from three groups, mostly of simple oxides on GaN. A change of insulator within one group's values was 0.63 eV off, against 1.03 eV for predicting no change, but among the metal oxides alone it was hardly better than predicting no change. Barriers for electrons failed the same check (1.6 eV off, no better than no change), and oxynitrides, the interface's own dipole and the other properties are unchecked.", "properties": {"barrier for holes": {"bar": "missed, with an error in a change of 0.63 eV, where 0.5 was allowed and predicting no change gives 1.03", "least_change_taken_as_resolved": "0.65 eV"}}, "failed": {"barrier for electrons": "an error in a change of 1.63 eV, against a bar of 0.50 and 1.60 for predicting no change"}}, "known_limit": "Against 12 measured cases on GaN and SiC, ten of this method's conduction edges were within about 0.8 eV, as often high as low. MgO's was about 3 eV too low, and that of an oxide of Al and Ti 1.5 eV too high. So a change in the barrier for electrons between insulators was no better than predicting none. Where our DFT code holds a lanthanide's 4f shell in the core, it uses pslibrary's PAW files with an added f projector. That projector was set by agreement with VASP, so a repeat in VASP isn't wholly independent.", "caveats": ["The learned potential treated Pr as La. DFT has Pr with its 4f shell in the core, so the edges leave out any 4f levels.", "By our own rule, a cell is partly crystallised if its cations' strongest Bragg peak is over half a perfect crystal's. Glassy ones have 0.15 to 0.4 of it, and some lie between.", "The hybrid's gaps of these glasses can miss those of real films by about 2 eV either way. Silica's is 9.9 eV against a measured 8.9 (Afanas'ev and Stesmans, 2000), and MgO's barriers on GaN are 2.3 eV for holes and 0.1 for electrons, against a measured 1.2 and 2.8 (Supardan and colleagues, 2019)."], "quench_ps": 14.1, "partly_crystallised": false, "density_g_cm3": 3.305, "optical_permittivity_zz": 2.75, "gap_ev": {"r2scan": 4.234, "hse06": 5.304, "dielectric_dependent_pbe0": 7.156, "dielectric_dependent_pbe0_with_vibrations": 6.651}, "cations": {"Al": {"anions_around": 4.372, "median_bond_angstrom": 1.793}, "Pr": {"anions_around": 7.2, "median_bond_angstrom": 2.491}}, "largest_force_left_ev_angstrom": 0.055, "structure_from_learned_potential": {"lattice_angstrom": [[11.519, 0.0, 0.0], [0.0, 11.519, 0.0], [0.0, 0.0, 11.519]], "sites_fractional": [["O", 0.3871, 0.6739, 0.3856], ["O", 0.724, 0.5887, 0.5854], ["O", 0.7835, 0.4046, 0.8344], ["O", 0.5668, 0.537, 0.7644], ["Al", 0.6099, 0.6459, 0.6674], ["O", 0.1384, 0.3074, 0.639], ["Al", 0.577, 0.8801, 0.8217], ["O", 0.4559, 0.2931, 0.266], ["Al", 0.3486, 0.0338, 0.0833], ["O", 0.3635, 0.8415, 0.5469], ["O", 0.8313, 0.892, 0.6289], ["O", 0.2269, 0.2625, 0.8646], ["Al", 0.9013, 0.7697, 0.6843], ["O", 0.8524, 0.0977, 0.7393], ["Al", 0.7119, 0.1398, 0.78], ["O", 0.3387, 0.1204, 0.687], ["Al", 0.2497, 0.6323, 0.3203], ["Al", 0.3864, 0.1534, 0.3504], ["Al", 0.6821, 0.9222, 0.6281], ["Al", 0.4517, 0.8815, 0.1972], ["Al", 0.287, 0.8859, 0.417], ["O", 0.94, 0.4531, 0.6517], ["Al", 0.769, 0.3117, 0.9577], ["Al", 0.8375, 0.3602, 0.21], ["O", 0.9436, 0.5576, 0.9585], ["Al", 0.3369, 0.3101, 0.1723], ["Al", 0.555, 0.4075, 0.2791], ["O", 0.855, 0.5291, 0.4333], ["Al", 0.0066, 0.3441, 0.5726], ["O", 0.8694, 0.3277, 0.0654], ["O", 0.2844, 0.0378, 0.3932], ["Al", 0.6334, 0.4895, 0.0836], ["O", 0.7903, 0.8224, 0.1503], ["O", 0.055, 0.0546, 0.9147], ["O", 0.3076, 0.2549, 0.4459], ["O", 0.943, 0.2108, 0.5364], ["Al", 0.1018, 0.8904, 0.6621], ["Al", 0.1562, 0.3683, 0.7742], ["O", 0.437, 0.8834, 0.3449], ["O", 0.6366, 0.7883, 0.716], ["O", 0.2551, 0.5936, 0.1708], ["O", 0.2041, 0.8033, 0.308], ["Al", 0.9499, 0.9989, 0.8128], ["Al", 0.1635, 0.1522, 0.9477], ["O", 0.592, 0.8874, 0.5089], ["O", 0.57, 0.4737, 0.4137], ["O", 0.0831, 0.1719, 0.3426], ["O", 0.9469, 0.8199, 0.333], ["O", 0.1201, 0.2298, 0.0687], ["O", 0.0024, 0.8425, 0.7715], ["O", 0.4308, 0.9003, 0.7959], ["Al", 0.8724, 0.9436, 0.2983], ["Al", 0.3779, 0.555, 0.0945], ["O", 0.0322, 0.3953, 0.8504], ["O", 0.9516, 0.4633, 0.2262], ["O", 0.6363, 0.0058, 0.7601], ["O", 0.5188, 0.1235, 0.4198], ["O", 0.4099, 0.4518, 0.5974], ["O", 0.5194, 0.6559, 0.546], ["Pr", 0.173, 0.1218, 0.5405], ["Al", 0.4842, 0.7814, 0.4595], ["Al", 0.8758, 0.5739, 0.5873], ["Pr", 0.8737, 0.734, 0.9918], ["O", 0.1358, 0.8596, 0.5146], ["Al", 0.3275, 0.0146, 0.794], ["O", 0.3143, 0.152, 0.1846], ["Al", 0.34, 0.3611, 0.8965], ["O", 0.7283, 0.1671, 0.9314], ["O", 0.2965, 0.493, 0.3946], ["O", 0.9039, 0.032, 0.4228], ["O", 0.0946, 0.6243, 0.3724], ["O", 0.0524, 0.8314, 0.0746], ["O", 0.8675, 0.6364, 0.7503], ["O", 0.2699, 0.4685, 0.8092], ["Pr", 0.0633, 0.4355, 0.0574], ["O", 0.5584, 0.781, 0.1696], ["Al", 0.404, 0.521, 0.736], ["Al", 0.9904, 0.5115, 0.3626], ["Al", 0.2147, 0.3677, 0.3912], ["Al", 0.1681, 0.8661, 0.1695], ["O", 0.2048, 0.336, 0.241], ["O", 0.6282, 0.3817, 0.9776], ["O", 0.502, 0.5022, 0.1695], ["Al", 0.6276, 0.017, 0.4303], ["Al", 0.4283, 0.5452, 0.4726], ["O", 0.6891, 0.6203, 0.0389], ["Al", 0.1483, 0.1658, 0.2062], ["O", 0.2321, 0.905, 0.7347], ["Al", 0.9367, 0.1761, 0.3834], ["O", 0.9002, 0.0255, 0.1682], ["O", 0.6242, 0.8411, 0.9559], ["O", 0.9639, 0.7025, 0.5591], ["Al", 0.0424, 0.7623, 0.4298], ["Al", 0.9992, 0.9789, 0.0545], ["O", 0.0671, 0.399, 0.4394], ["Al", 0.572, 0.7173, 0.0293], ["O", 0.2985, 0.0654, 0.9417], ["O", 0.8759, 0.9456, 0.9451], ["Pr", 0.7154, 0.0082, 0.0707], ["O", 0.7165, 0.0627, 0.5505], ["O", 0.6701, 0.6934, 0.3592], ["Pr", 0.4701, 0.2536, 0.6098], ["O", 0.4458, 0.6429, 0.9956], ["Al", 0.6875, 0.7952, 0.2559], ["O", 0.705, 0.9491, 0.3085], ["O", 0.3695, 0.6671, 0.7283], ["O", 0.4951, 0.0127, 0.1232], ["Al", 0.697, 0.5697, 0.4351], ["O", 0.6941, 0.4178, 0.2099], ["Al", 0.3504, 0.8071, 0.6947], ["Al", 0.9119, 0.4912, 0.8162], ["O", 0.4609, 0.3585, 0.812], ["O", 0.316, 0.8875, 0.1228], ["O", 0.1331, 0.0197, 0.1469], ["Al", 0.6182, 0.397, 0.8157], ["O", 0.3403, 0.3982, 0.0449], ["O", 0.0298, 0.0247, 0.6568], ["O", 0.8359, 0.2515, 0.3084], ["O", 0.6385, 0.2633, 0.7264], ["Al", 0.8768, 0.0582, 0.5825]]}, "structure_after_r2scan": {"lattice_angstrom": [[11.473, -0.11, -0.071], [-0.11, 11.543, -0.034], [-0.071, -0.034, 11.446]], "sites_fractional": [["O", 0.3924, 0.6721, 0.3786], ["O", 0.7262, 0.5918, 0.5856], ["O", 0.786, 0.4053, 0.8348], ["O", 0.5687, 0.5361, 0.7645], ["Al", 0.6118, 0.6456, 0.6677], ["O", 0.1379, 0.3063, 0.6377], ["Al", 0.5776, 0.8802, 0.8217], ["O", 0.4579, 0.2923, 0.2672], ["Al", 0.3494, 0.0341, 0.082], ["O", 0.3613, 0.8365, 0.5461], ["O", 0.8316, 0.8921, 0.63], ["O", 0.2266, 0.2602, 0.8609], ["Al", 0.8992, 0.77, 0.6857], ["O", 0.8542, 0.0994, 0.7392], ["Al", 0.7137, 0.1409, 0.7779], ["O", 0.3335, 0.1163, 0.6827], ["Al", 0.2503, 0.632, 0.3194], ["Al", 0.3861, 0.1548, 0.3527], ["Al", 0.6829, 0.9226, 0.6285], ["Al", 0.4499, 0.8827, 0.1972], ["Al", 0.2868, 0.8887, 0.4177], ["O", 0.9428, 0.4535, 0.6522], ["Al", 0.7713, 0.3121, 0.9578], ["Al", 0.8393, 0.3625, 0.2109], ["O", 0.9489, 0.5613, 0.9623], ["Al", 0.3377, 0.3088, 0.1724], ["Al", 0.5578, 0.408, 0.2789], ["O", 0.8564, 0.5295, 0.4344], ["Al", 0.0056, 0.3435, 0.5717], ["O", 0.8729, 0.329, 0.0666], ["O", 0.2834, 0.0391, 0.3925], ["Al", 0.6344, 0.4904, 0.0828], ["O", 0.7909, 0.8275, 0.1585], ["O", 0.0539, 0.0525, 0.9158], ["O", 0.3074, 0.2558, 0.4467], ["O", 0.9432, 0.2083, 0.5339], ["Al", 0.1001, 0.8906, 0.6626], ["Al", 0.1556, 0.3676, 0.774], ["O", 0.4367, 0.8861, 0.3458], ["O", 0.6388, 0.7877, 0.7183], ["O", 0.2514, 0.5868, 0.169], ["O", 0.2052, 0.8025, 0.3076], ["Al", 0.9479, 0.9979, 0.8116], ["Al", 0.1637, 0.1519, 0.9461], ["O", 0.5905, 0.8872, 0.5097], ["O", 0.5718, 0.4756, 0.4138], ["O", 0.0805, 0.1725, 0.3406], ["O", 0.9506, 0.8204, 0.3313], ["O", 0.1201, 0.2299, 0.0665], ["O", 0.0011, 0.8446, 0.7736], ["O", 0.4316, 0.9017, 0.7947], ["Al", 0.8699, 0.9377, 0.2922], ["Al", 0.3766, 0.5526, 0.0942], ["O", 0.0351, 0.3967, 0.8539], ["O", 0.9547, 0.4661, 0.2274], ["O", 0.6383, 0.0052, 0.7605], ["O", 0.5175, 0.1258, 0.426], ["O", 0.4108, 0.4512, 0.5961], ["O", 0.5186, 0.6565, 0.5472], ["Pr", 0.1665, 0.1213, 0.5352], ["Al", 0.4824, 0.7806, 0.4596], ["Al", 0.8783, 0.5741, 0.5901], ["Pr", 0.8723, 0.7353, 0.9963], ["O", 0.1362, 0.8665, 0.5137], ["Al", 0.3265, 0.0127, 0.792], ["O", 0.3145, 0.1513, 0.1833], ["Al", 0.342, 0.3579, 0.8946], ["O", 0.7286, 0.1672, 0.9316], ["O", 0.2947, 0.4941, 0.3957], ["O", 0.902, 0.0289, 0.4199], ["O", 0.0973, 0.6262, 0.3774], ["O", 0.0466, 0.8314, 0.0755], ["O", 0.8708, 0.6359, 0.7526], ["O", 0.2733, 0.4661, 0.809], ["Pr", 0.0683, 0.4354, 0.0613], ["O", 0.5536, 0.7804, 0.1695], ["Al", 0.4048, 0.5215, 0.7348], ["Al", 0.9925, 0.5128, 0.3657], ["Al", 0.2142, 0.3669, 0.3926], ["Al", 0.1647, 0.8673, 0.1707], ["O", 0.2062, 0.3334, 0.2413], ["O", 0.6306, 0.3812, 0.9773], ["O", 0.5025, 0.5003, 0.1683], ["Al", 0.624, 0.0175, 0.431], ["Al", 0.4299, 0.5447, 0.4707], ["O", 0.688, 0.6236, 0.0399], ["Al", 0.1473, 0.166, 0.2048], ["O", 0.2311, 0.8993, 0.7369], ["Al", 0.9331, 0.1726, 0.379], ["O", 0.8991, 0.0288, 0.1672], ["O", 0.6235, 0.8421, 0.9581], ["O", 0.9658, 0.7054, 0.5613], ["Al", 0.0444, 0.7643, 0.4302], ["Al", 0.9966, 0.9796, 0.054], ["O", 0.0669, 0.3987, 0.4392], ["Al", 0.5695, 0.7174, 0.0289], ["O", 0.2988, 0.0658, 0.9398], ["O", 0.8719, 0.9433, 0.9437], ["Pr", 0.7137, 0.0094, 0.0699], ["O", 0.7177, 0.0618, 0.5506], ["O", 0.6725, 0.6948, 0.3602], ["Pr", 0.4652, 0.254, 0.6102], ["O", 0.4439, 0.6393, 0.9936], ["Al", 0.6823, 0.7973, 0.2575], ["O", 0.6989, 0.9515, 0.3073], ["O", 0.3691, 0.666, 0.7297], ["O", 0.4965, 0.0122, 0.1213], ["Al", 0.7, 0.5714, 0.4344], ["O", 0.6966, 0.4213, 0.2098], ["Al", 0.3489, 0.8048, 0.6952], ["Al", 0.9162, 0.493, 0.8205], ["O", 0.4627, 0.3538, 0.8107], ["O", 0.3128, 0.889, 0.1223], ["O", 0.1306, 0.0192, 0.148], ["Al", 0.62, 0.3959, 0.8139], ["O", 0.339, 0.3954, 0.044], ["O", 0.0303, 0.0246, 0.6571], ["O", 0.8333, 0.2531, 0.3085], ["O", 0.6398, 0.2625, 0.7241], ["Al", 0.8772, 0.0578, 0.581]]}, "run_times": ["r²SCAN and HSE06 on the channel's crystal in our DFT code (8 atoms): 8 s on 16 vCPUs (Intel Xeon).", "melt and quench of the insulator on the channel with PET-MAD, 10 runs (290 atoms): 682 to 1,990 s each on 16 vCPUs (AMD EPYC, Intel Xeon).", "r²SCAN relaxation of the stack in our DFT code, 10 runs (386 atoms): 260 to 548 s each on 16 vCPUs (Intel Xeon).", "melt, quench and vibrations of the glass with PET-MAD, on its energy's gradient, 6 runs (120 atoms): 4,096 to 5,014 s each on 4 vCPUs (AMD EPYC).", "r²SCAN relaxation of the glass in our DFT code, 6 runs (120 atoms): 87 to 189 s each on 16 vCPUs (AMD EPYC, Intel Xeon).", "levels of the glass in our DFT code, once with HSE06 and twice with dielectric-dependent PBE0, 6 runs (120 atoms): 158 to 333 s each on 16 vCPUs (AMD EPYC, Intel Xeon)."]}